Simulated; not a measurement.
{"series": "Al0.75Sc0.25N with 4 X on cation sites, in a cell of 48 formula units, stress-free", "what_changes": "the element X", "about": "These values are gathered from the members' own records, and the series may have further members that aren't given here. A pair of members is compared in the methods that have both. The methods disagree on it if two put it in opposite orders, each by more than any stated margin, and it's otherwise too close to tell if one is within that margin. Signs are counted likewise. A percentage is null where the mean size is within the margin. Agreement between methods doesn't show that they're right.", "quantities": [{"quantity": "the rock salt phase's energy over the wurtzite phase's, in meV per formula unit", "methods_and_checks": ["DFT, from structures that the learned potential PET-MAD proposed. Each semilocal functional has its own relaxations, and any other method is a single point on those of r²SCAN+rVV10. Rock salt's cations are always quasi-random. The nearest checks against measurements follow, for r²SCAN+rVV10. The dopant's share past which rock salt is lower than wurtzite, against where it first appears in films: 33% off on 4 values (mark 25%). This missed our marks. It's 49% against 35 to 40% in AlScN, 37% against 58% in ZnMgO, and 19% against 30% in AlCrN."], "members": [{"member": "B", "r²SCAN+rVV10": 176.9, "r²SCAN": 215.9, "PBEsol": 105.3, "LDA": 86.7, "HSE06": 182.0}, {"member": "Y", "r²SCAN+rVV10": 184.1, "r²SCAN": 228.5, "PBEsol": 102.4, "LDA": 85.4, "HSE06": 190.3}, {"member": "La", "r²SCAN+rVV10": 281.4, "r²SCAN": 316.1, "PBEsol": 199.0, "LDA": 187.3, "HSE06": 290.3}, {"member": "Lu", "r²SCAN+rVV10": 154.8, "r²SCAN": 200.9, "PBEsol": 76.7, "LDA": 56.6, "HSE06": 167.4}, {"member": "Gd", "r²SCAN+rVV10": 219.8, "r²SCAN": 264.0, "PBEsol": 136.2, "LDA": 120.2, "HSE06": 229.2}, {"member": "In", "r²SCAN+rVV10": 214.6, "r²SCAN": 261.0, "PBEsol": 140.6, "LDA": 122.6, "HSE06": 228.0}, {"member": "Ga", "r²SCAN+rVV10": 201.5, "r²SCAN": 247.5, "PBEsol": 123.4, "LDA": 104.4, "HSE06": 210.3}], "agreement": {"margin": 2.0, "all methods": {"on_each_member's_sign": {"agree": 7, "disagree": 0}, "on_each_pair's_order": {"agree": 19, "disagree": 2}}, "r²SCAN against r²SCAN+rVV10": {"on_each_member's_sign": {"agree": 7, "disagree": 0}, "on_each_pair's_order": {"agree": 21, "disagree": 0}, "mean_difference": 43.0, "mean_absolute_difference_as_percent_of_the_mean_size": 21.0, "mean_absolute_difference_in_changes_between_members_as_percent_of_their_mean_size": 10.3}, "PBEsol against r²SCAN+rVV10": {"on_each_member's_sign": {"agree": 7, "disagree": 0}, "on_each_pair's_order": {"agree": 19, "disagree": 2}, "mean_difference": -78.5, "mean_absolute_difference_as_percent_of_the_mean_size": 38.3, "mean_absolute_difference_in_changes_between_members_as_percent_of_their_mean_size": 11.4}, "LDA against r²SCAN+rVV10": {"on_each_member's_sign": {"agree": 7, "disagree": 0}, "on_each_pair's_order": {"agree": 19, "disagree": 1, "too_close_to_tell": 1}, "mean_difference": -95.7, "mean_absolute_difference_as_percent_of_the_mean_size": 46.7, "mean_absolute_difference_in_changes_between_members_as_percent_of_their_mean_size": 9.2}, "HSE06 against r²SCAN+rVV10": {"on_each_member's_sign": {"agree": 7, "disagree": 0}, "on_each_pair's_order": {"agree": 20, "disagree": 0, "too_close_to_tell": 1}, "mean_difference": 9.2, "mean_absolute_difference_as_percent_of_the_mean_size": 4.5, "mean_absolute_difference_in_changes_between_members_as_percent_of_their_mean_size": 7.7}}}, {"quantity": "the wurtzite phase's gap, in eV", "methods_and_checks": ["DFT, from structures that the learned potential PET-MAD proposed. Each semilocal functional has its own relaxations, and any other method is a single point on those of r²SCAN+rVV10. The gap counts a defect's level. The nearest checks against measurements follow. The HSE06 gap, against AlScN, AlBN, AlYN and ZnMgO films: 12% off on 13 values (mark 10%); the changes are 39% off; 7 of 8 go the right way. This missed our marks."], "members": [{"member": "B", "r²SCAN+rVV10": 2.55, "r²SCAN": 2.57, "PBEsol": 2.18, "LDA": 2.15, "HSE06": 3.38}, {"member": "Y", "r²SCAN+rVV10": 3.63, "r²SCAN": 3.66, "PBEsol": 3.17, "LDA": 3.13, "HSE06": 4.51}, {"member": "La", "r²SCAN+rVV10": 2.94, "r²SCAN": 2.97, "PBEsol": 2.55, "LDA": 2.49, "HSE06": 3.77}, {"member": "Lu", "r²SCAN+rVV10": 3.74, "r²SCAN": 3.78, "PBEsol": 3.27, "LDA": 3.24, "HSE06": 4.65}, {"member": "Gd", "r²SCAN+rVV10": 3.53, "r²SCAN": 3.56, "PBEsol": 3.08, "LDA": 3.04, "HSE06": 4.38}, {"member": "In", "r²SCAN+rVV10": 3.67, "r²SCAN": 3.69, "PBEsol": 3.13, "LDA": 3.31, "HSE06": 4.43}, {"member": "Ga", "r²SCAN+rVV10": 3.94, "r²SCAN": 3.98, "PBEsol": 3.46, "LDA": 3.43, "HSE06": 4.82}], "agreement": {"margin": 0.03, "all methods": {"on_each_member's_sign": {"agree": 7, "disagree": 0}, "on_each_pair's_order": {"agree": 19, "disagree": 2}}, "r²SCAN against r²SCAN+rVV10": {"on_each_member's_sign": {"agree": 7, "disagree": 0}, "on_each_pair's_order": {"agree": 20, "disagree": 0, "too_close_to_tell": 1}, "mean_difference": 0.03, "mean_absolute_difference_as_percent_of_the_mean_size": 0.9, "mean_absolute_difference_in_changes_between_members_as_percent_of_their_mean_size": 1.7}, "PBEsol against r²SCAN+rVV10": {"on_each_member's_sign": {"agree": 7, "disagree": 0}, "on_each_pair's_order": {"agree": 20, "disagree": 1}, "mean_difference": -0.451, "mean_absolute_difference_as_percent_of_the_mean_size": 13.2, "mean_absolute_difference_in_changes_between_members_as_percent_of_their_mean_size": 12.0}, "LDA against r²SCAN+rVV10": {"on_each_member's_sign": {"agree": 7, "disagree": 0}, "on_each_pair's_order": {"agree": 20, "disagree": 1}, "mean_difference": -0.459, "mean_absolute_difference_as_percent_of_the_mean_size": 13.4, "mean_absolute_difference_in_changes_between_members_as_percent_of_their_mean_size": 11.8}, "HSE06 against r²SCAN+rVV10": {"on_each_member's_sign": {"agree": 7, "disagree": 0}, "on_each_pair's_order": {"agree": 20, "disagree": 1}, "mean_difference": 0.849, "mean_absolute_difference_as_percent_of_the_mean_size": 24.8, "mean_absolute_difference_in_changes_between_members_as_percent_of_their_mean_size": 10.2}}}, {"quantity": "the barrier to uniform reversal by the layered hexagonal structure, in meV per formula unit", "methods_and_checks": ["DFT, from structures that the learned potential PET-MAD proposed. Each semilocal functional has its own relaxations, and any other method is a single point on those of r²SCAN+rVV10. A barrier is its top over the starting state, so it leaves out the larger climb from any lower structure on the way. Barriers have no measured values. The nearest checks against measurements follow, for r²SCAN+rVV10. The steepest slope of a uniform reversal's energy against its polarisation, in stress-free cells, against alloy films' coercive fields: 4.0 times as large on 9 values (mark 50%). This missed our marks. In clamped AlScN it's 6 times. Films switch by nuclei and moving walls. That slope's relative changes, against those of coercive fields: the changes are 39% off; 12 of 14 go the right way. This met our marks."], "members": [{"member": "B", "r²SCAN+rVV10": 165.3, "r²SCAN": 174.3, "PBEsol": 129.4, "LDA": 123.5, "HSE06": 164.1}, {"member": "Y", "r²SCAN+rVV10": 124.5, "r²SCAN": 133.8, "PBEsol": 88.5, "LDA": 84.1, "HSE06": 120.8}, {"member": "La", "r²SCAN+rVV10": 182.1, "r²SCAN": 190.0, "PBEsol": 138.3, "LDA": 136.4, "HSE06": 177.1}, {"member": "Lu", "r²SCAN+rVV10": 110.1, "r²SCAN": 119.7, "PBEsol": 77.5, "LDA": 71.9, "HSE06": 110.0}, {"member": "Gd", "r²SCAN+rVV10": 141.3, "r²SCAN": 150.6, "PBEsol": 102.9, "LDA": 98.9, "HSE06": 138.4}, {"member": "In", "r²SCAN+rVV10": 149.9, "r²SCAN": 160.0, "PBEsol": 117.6, "LDA": 113.0, "HSE06": 150.2}, {"member": "Ga", "r²SCAN+rVV10": 139.5, "r²SCAN": 149.6, "PBEsol": 106.4, "LDA": 101.2, "HSE06": 138.5}], "agreement": {"margin": 2.0, "all methods": {"on_each_member's_sign": {"agree": 7, "disagree": 0}, "on_each_pair's_order": {"agree": 20, "disagree": 0, "too_close_to_tell": 1}}, "r²SCAN against r²SCAN+rVV10": {"on_each_member's_sign": {"agree": 7, "disagree": 0}, "on_each_pair's_order": {"agree": 20, "disagree": 0, "too_close_to_tell": 1}, "mean_difference": 9.33, "mean_absolute_difference_as_percent_of_the_mean_size": 6.4, "mean_absolute_difference_in_changes_between_members_as_percent_of_their_mean_size": 3.0}, "PBEsol against r²SCAN+rVV10": {"on_each_member's_sign": {"agree": 7, "disagree": 0}, "on_each_pair's_order": {"agree": 20, "disagree": 0, "too_close_to_tell": 1}, "mean_difference": -36.0, "mean_absolute_difference_as_percent_of_the_mean_size": 24.9, "mean_absolute_difference_in_changes_between_members_as_percent_of_their_mean_size": 15.9}, "LDA against r²SCAN+rVV10": {"on_each_member's_sign": {"agree": 7, "disagree": 0}, "on_each_pair's_order": {"agree": 20, "disagree": 0, "too_close_to_tell": 1}, "mean_difference": -40.5, "mean_absolute_difference_as_percent_of_the_mean_size": 28.0, "mean_absolute_difference_in_changes_between_members_as_percent_of_their_mean_size": 12.4}, "HSE06 against r²SCAN+rVV10": {"on_each_member's_sign": {"agree": 7, "disagree": 0}, "on_each_pair's_order": {"agree": 20, "disagree": 0, "too_close_to_tell": 1}, "mean_difference": -1.94, "mean_absolute_difference_as_percent_of_the_mean_size": 1.4, "mean_absolute_difference_in_changes_between_members_as_percent_of_their_mean_size": 8.1}}}, {"quantity": "the barrier on the lowest free path found, in meV per formula unit", "methods_and_checks": ["DFT, from structures that the learned potential PET-MAD proposed. Each semilocal functional has its own relaxations, and any other method is a single point on those of r²SCAN+rVV10. A barrier is its top over the starting state, so it leaves out the larger climb from any lower structure on the way. On a free path the rows of atoms needn't reverse in step, so its barrier depends on the cell's size. The main method is r²SCAN+rVV10. The other methods have only the saddle that is highest in the main one. Barriers have no measured values. The nearest checks against measurements follow, for r²SCAN+rVV10. The steepest slope of a uniform reversal's energy against its polarisation, in stress-free cells, against alloy films' coercive fields: 4.0 times as large on 9 values (mark 50%). This missed our marks. In clamped AlScN it's 6 times. Films switch by nuclei and moving walls. That slope's relative changes, against those of coercive fields: the changes are 39% off; 12 of 14 go the right way. This met our marks."], "members": [{"member": "B", "r²SCAN+rVV10": 48.8, "r²SCAN": 50.1, "PBEsol": 42.3, "LDA": 40.3, "HSE06": 47.5}, {"member": "Y", "r²SCAN+rVV10": 64.3, "r²SCAN": 61.9, "PBEsol": 59.8, "LDA": 62.0, "HSE06": 60.0}, {"member": "La", "r²SCAN+rVV10": 59.9, "r²SCAN": 56.8, "PBEsol": 56.6, "LDA": 59.3, "HSE06": 55.8}, {"member": "Lu", "r²SCAN+rVV10": 67.0, "r²SCAN": 64.9, "PBEsol": 62.0, "LDA": 63.8, "HSE06": 62.4}, {"member": "Gd", "r²SCAN+rVV10": 65.5, "r²SCAN": 62.9, "PBEsol": 61.1, "LDA": 63.8, "HSE06": 60.6}, {"member": "In", "r²SCAN+rVV10": 77.2, "r²SCAN": 74.7, "PBEsol": 72.8, "LDA": 75.5, "HSE06": 73.8}, {"member": "Ga", "r²SCAN+rVV10": 75.2, "r²SCAN": 72.9, "PBEsol": 71.5, "LDA": 73.8, "HSE06": 72.1}], "agreement": {"margin": 2.0, "all methods": {"on_each_member's_sign": {"agree": 7, "disagree": 0}, "on_each_pair's_order": {"agree": 17, "disagree": 0, "too_close_to_tell": 4}}, "r²SCAN against r²SCAN+rVV10": {"on_each_member's_sign": {"agree": 7, "disagree": 0}, "on_each_pair's_order": {"agree": 18, "disagree": 0, "too_close_to_tell": 3}, "mean_difference": -1.96, "mean_absolute_difference_as_percent_of_the_mean_size": 3.6, "mean_absolute_difference_in_changes_between_members_as_percent_of_their_mean_size": 12.2}, "PBEsol against r²SCAN+rVV10": {"on_each_member's_sign": {"agree": 7, "disagree": 0}, "on_each_pair's_order": {"agree": 18, "disagree": 0, "too_close_to_tell": 3}, "mean_difference": -4.54, "mean_absolute_difference_as_percent_of_the_mean_size": 6.9, "mean_absolute_difference_in_changes_between_members_as_percent_of_their_mean_size": 10.4}, "LDA against r²SCAN+rVV10": {"on_each_member's_sign": {"agree": 7, "disagree": 0}, "on_each_pair's_order": {"agree": 17, "disagree": 0, "too_close_to_tell": 4}, "mean_difference": -2.77, "mean_absolute_difference_as_percent_of_the_mean_size": 4.2, "mean_absolute_difference_in_changes_between_members_as_percent_of_their_mean_size": 23.5}, "HSE06 against r²SCAN+rVV10": {"on_each_member's_sign": {"agree": 7, "disagree": 0}, "on_each_pair's_order": {"agree": 18, "disagree": 0, "too_close_to_tell": 3}, "mean_difference": -3.67, "mean_absolute_difference_as_percent_of_the_mean_size": 5.6, "mean_absolute_difference_in_changes_between_members_as_percent_of_their_mean_size": 12.4}}}, {"quantity": "the polarisation that reverses by the layered hexagonal structure, in μC/cm²", "methods_and_checks": ["DFT, from structures that the learned potential PET-MAD proposed. Each semilocal functional has its own relaxations, and any other method is a single point on those of r²SCAN+rVV10. The nearest checks against measurements follow, for r²SCAN+rVV10. The polarisation, against the remanent one of AlScN, AlBN, AlYN, AlGdN, GaScN and ZnMgO films: 7% off on 15 values (mark 10%); the changes are 37% off; 6 of 6 go the right way. This met our marks."], "members": [{"member": "B", "r²SCAN+rVV10": 122.4, "r²SCAN": 122.6, "PBEsol": 121.2, "LDA": 122.4}, {"member": "Y", "r²SCAN+rVV10": 108.7, "r²SCAN": 109.2, "PBEsol": 107.0, "LDA": 107.7}, {"member": "La", "r²SCAN+rVV10": 110.8, "r²SCAN": 111.0, "PBEsol": 109.2, "LDA": 110.4}, {"member": "Lu", "r²SCAN+rVV10": 109.7, "r²SCAN": 110.3, "PBEsol": 108.0, "LDA": 108.6}, {"member": "Gd", "r²SCAN+rVV10": 109.8, "r²SCAN": 110.2, "PBEsol": 108.2, "LDA": 109.1}, {"member": "In", "r²SCAN+rVV10": 116.9, "r²SCAN": 117.1, "PBEsol": 116.2, "LDA": 117.7}, {"member": "Ga", "r²SCAN+rVV10": 118.1, "r²SCAN": 118.4, "PBEsol": 117.2, "LDA": 118.4}], "agreement": {"margin": 0.3, "all methods": {"on_each_member's_sign": {"agree": 7, "disagree": 0}, "on_each_pair's_order": {"agree": 20, "disagree": 0, "too_close_to_tell": 1}}, "r²SCAN against r²SCAN+rVV10": {"on_each_member's_sign": {"agree": 7, "disagree": 0}, "on_each_pair's_order": {"agree": 20, "disagree": 0, "too_close_to_tell": 1}, "mean_difference": 0.343, "mean_absolute_difference_as_percent_of_the_mean_size": 0.3, "mean_absolute_difference_in_changes_between_members_as_percent_of_their_mean_size": 3.1}, "PBEsol against r²SCAN+rVV10": {"on_each_member's_sign": {"agree": 7, "disagree": 0}, "on_each_pair's_order": {"agree": 20, "disagree": 0, "too_close_to_tell": 1}, "mean_difference": -1.34, "mean_absolute_difference_as_percent_of_the_mean_size": 1.2, "mean_absolute_difference_in_changes_between_members_as_percent_of_their_mean_size": 7.7}, "LDA against r²SCAN+rVV10": {"on_each_member's_sign": {"agree": 7, "disagree": 0}, "on_each_pair's_order": {"agree": 20, "disagree": 0, "too_close_to_tell": 1}, "mean_difference": -0.3, "mean_absolute_difference_as_percent_of_the_mean_size": 0.5, "mean_absolute_difference_in_changes_between_members_as_percent_of_their_mean_size": 13.8}}}]}